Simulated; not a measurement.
{"formula": "RbAlBr6", "space_group": "P1", "property": "refractive index and optical absorption", "method": {"name": "r²SCAN+rVV10 by independent particles, moved to HSE06's gap, without excitons, local fields, phonons or spin–orbit coupling", "program": "dft", "known_error": "In our tests on 54 crystals with direct gaps over 1.2 eV, it missed the refractive index measured below the gap by 3% on average, while Abbe numbers were about a quarter too high, and absorption near the edge was often only half the measured."}, "notes": ["Local fields, which are strong in a molecule or a molecular ion, would lower the index most along its bonds, and can halve the birefringence.", "The onsets share the error of HSE06's gap. In our tests on 150 semiconductors to which it gave 1 to 4 eV, HSE06 missed the measured gap by 0.3 eV on average, and was up to about 1 eV too narrow in ionic ones.", "Coordinates of k are in the reciprocal axes of the conventional cell.", "The remaining notes are on the crystal's structure and ground state.", "The gap of a halide in r²SCAN+rVV10 is typically 25 to 35% too narrow, by our tests."], "caution": "The crystal's structure or ground state is in some doubt; see the notes after the results.", "structure": {"cell": {"a": 5.622, "b": 6.75, "c": 8.193, "alpha": 92.56, "beta": 73.79, "gamma": 69.39}, "sites": [["Rb", "1a", 0, 0, 0], ["Al", "1a", 0.0102, 0.138, 0.4947], ["Br", "1a", 0.1129, 0.3282, 0.6892], ["Br", "1a", 0.1332, 0.4884, 0.1393], ["Br", "1a", 0.3958, 0.9411, 0.271], ["Br", "1a", 0.537, 0.4733, 0.9317], ["Br", "1a", 0.8364, 0.9039, 0.6281], ["Br", "1a", 0.7027, 0.3817, 0.3883]], "relaxed_in": "r²SCAN+rVV10", "starting_structure": "a calculated one from the Open Quantum Materials Database"}, "values": {"refractive_index_at_long_wavelengths": 1.89, "electronic_permittivity": 3.64, "refractive_index_at_589_nm": 1.99, "refractive_index_at_589_nm_by_polarisation": {"at 30° from c": 1.7, "at 29° from b": 1.74, "at 43° from a": 2.54}, "birefringence_at_long_wavelengths": 0.606, "birefringence_at_589_nm": 0.843, "abbe_number": 9.2, "onset_of_direct_absorption_at_1_per_μm_eV": 3.35, "onset_above_band_gap_eV": 0.04, "onset_of_direct_absorption_at_10_per_μm_eV": 3.39, "direct_absorption_at_589_nm_per_μm": 0, "efficiency_of_an_ideal_solar_cell_0.5_μm_thick_by_direct_absorption_percent": 1.9}, "ground_state": {"method": "r²SCAN+rVV10", "program": "dft", "energy_above_hull_meV_per_atom": 26, "magnetic_order": "none"}, "notes_on_the_results": {"notes": ["Every transition is moved up by 0.81 eV, which makes the least direct gap 3.35 eV, as in HSE06. The band gap in HSE06 is 3.31 eV, and without phonons nothing is absorbed between the two.", "The transition across r²SCAN+rVV10's least direct gap, at the zone-boundary point k = (0.5, 0.5, 0.5), is weak: its Kane energy 2|p|²/m is 0.06 eV, as a mean over polarisations. The first transition at that point whose mean Kane energy is 1 eV or more lies 0.13 eV higher. But absorption is strong just above that gap, so the transition across the least direct gap doesn't describe the edge.", "Some polarisation reaches 1 per μm at 3.35 eV, and at 3.91 eV all of them do, a spread of 0.56 eV. The first polarisation lies at 42° from a and the last at 30° from c, 88° apart.", "Up to 10 eV, the mean ε₂, smoothed by 0.1 eV, has peaks of 8.5 at 3.6 eV, 0.59 at 5.0 eV, 0.45 at 5.9 eV and 4.3 at 9.7 eV.", "The mean indices, the absorption, its onsets and the efficiency are from n and k averaged over the three principal polarisations, whose permittivities are the eigenvalues of the complex tensor. The electronic permittivity is the mean of those eigenvalues in the static limit, and so needn't be the mean index squared.", "Spin–orbit coupling, which is left out, narrows the band gap by 0.10 eV, but hardly changes the least direct one.", "The remaining notes are on the crystal's structure and ground state.", "The crystal's relaxation moved far from the starting structure."]}, "run_times": {"this_property": ["HSE06 single point with band energies (8 atoms, 48 k-points, bands at 6 k-points): 56 s on 16 vCPUs (Intel Xeon).", "r²SCAN+rVV10 single point with independent-particle optics (8 atoms, 60 k-points, 75 bands, k·p interpolation between the k-points): 58 s on 4 vCPUs (AMD EPYC).", "r²SCAN+rVV10 single point with independent-particle optics (8 atoms, 60 k-points, 1 k-point for the optics, 20 empty bands): 54 s on 4 vCPUs (Intel Xeon).", "Together these used 22 vCPU-minutes."]}}